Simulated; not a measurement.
{"formula": "C12H8N4Nd2O14", "space_group": "C2/c", "property": "relaxed structure and formation energy", "method": {"name": "r²SCAN+rVV10", "program": "our DFT code", "known_error": "On molecular and organic crystals with hydrogen in our tests, none with a Hubbard U, it put 14 formation energies 0.1 eV per atom below their measured enthalpies, and made volumes 5% too small, on average. Its competing phases and elements may have used any of our builds. Put on one zero, their energies agreed within 0.13 meV per atom in nine of ten, but about one magnetic run in fifty ended in another state."}, "notes": ["The hull is built from a list of measured and predicted phases of these elements, in the same method. Most of those were relaxed by a learned potential and then loosely by DFT, which in a few left the potential's cell as it was.", "The formation energy leaves out zero-point energy, which matters with so much hydrogen, and in our tests those of compounds rich in N–H bonds lay 0.06 to 0.19 eV per atom below their measured enthalpies.", "An organic compound can lie far above the hull and still keep, since its bonds change only over high barriers.", "The groups are judged by their atoms' distances, and leave out bonds to metals.", "A label such as C1 counts that element's sites, in the structure's order.", "Our list of phases has no other structure of this formula, so none was compared.", "Nd is calculated as trivalent, with its 4f electrons held in the core, so their moment and levels are left out. Its PAW file is pslibrary's, regenerated with an added f projector that was set by agreement with VASP.", "Holding 4f in the core leaves false steps in formation energy from one lanthanide to the next. In our tests against measurement, and relative to La₂O₃, the sesquioxides in plain r²SCAN are bound too weakly by 0.4 eV for each Pr, 0.25 for Nd and 0.1 for Sm, and too strongly by up to 0.1 for Tb to Er and 0.2 for Tm. Gd's and Lu's, with 4f in the valence, are 0.15 and 0.2 too weak on that scale. The steps are smaller in alloys. The energy above the hull mostly cancels these steps. A frozen 4f shell overstates the lanthanides' contraction. In our r²SCAN tests against measured cells, insulators' volumes were typically 2% too large with Pr or Nd and 1 to 2% too small with Dy to Tm, against 0.5% too large with Y, La or Lu.", "The gap in r²SCAN+rVV10 is usually too narrow, but the 4f levels that are left out, above all Pr's and Tb's, can really lie inside a wide gap, and make the real one narrower still."], "values": {"formation_energy_eV_per_atom": -1.141, "energy_above_hull_meV_per_atom": 116, "band_gap_eV": 3.67, "gap_is_direct": true, "least_direct_gap_eV": 3.67, "density_g_per_cm3": 2.6, "volume_Å3_per_atom": 11.49, "magnetic_order_without_4f_moments": "none", "covalent_groups_of_non_metals_per_formula_unit": {"C2O4": 1, "C5H2N2O4": 2, "H2O": 2}, "dimensions_of_bonding": 2, "is_polar": false, "nearest_neighbours_Å": {"O–H": 0.98, "N–H": 1.03, "C–H": 1.08, "C–O": 1.25, "C–N": 1.32, "Nd–O": 2.38}, "neighbours": {"Nd": "7 O at 2.38 to 2.48 Å and 1 N at 2.66 Å", "C1, C5 and C6": "2 O at 1.25 to 1.27 Å (123 to 127° apart) and 1 C at 1.48 to 1.56 Å", "C2": "1 H at 1.08 Å and 2 N at 1.32 and 1.34 Å (N–C–N 111°)", "C3 and C4": "1 N at 1.37 Å and 2 C at 1.39 to 1.48 Å", "O1, O2, O3, O4, O5 and O6": "1 C at 1.25 to 1.27 Å and 1 Nd at 2.38 to 2.48 Å", "O7": "2 H at 0.98 and 0.99 Å (101° apart) and 1 Nd at 2.42 Å", "N1": "1 H at 1.03 Å and 2 C at 1.34 and 1.37 Å (C–N–C 109°)", "N2": "2 C at 1.32 and 1.37 Å (106° apart) and 1 Nd at 2.66 Å", "H1": "1 C at 1.08 Å", "H2": "1 N at 1.03 Å, facing 1 O at 1.82 Å (N–H···O 165°)", "H3": "1 O at 0.99 Å, facing 1 O at 1.70 Å (O–H···O 155°)", "H4": "1 O at 0.98 Å, facing 1 O at 1.87 Å (O–H···O 151°)"}, "lowest_mixture_of_other_formulas": [{"formula": "NH4HCO3", "space_group": "Pccn", "share_of_atoms": 0.375, "formation_energy_eV_per_atom": -0.965, "structure_is_from": "the Materials Project"}, {"formula": "Nd2(CO3)3", "space_group": "I2_13", "share_of_atoms": 0.35, "formation_energy_eV_per_atom": -2.448, "structure_is_by_analogy": true}, {"formula": "C", "share_of_atoms": 0.175}, {"formula": "N2", "space_group": "P4_2/mnm", "share_of_atoms": 0.05, "formation_energy_eV_per_atom": -0.047, "structure_is_from": "the Materials Project"}, {"formula": "C3H3O3N3", "space_group": "C2/c", "share_of_atoms": 0.05, "formation_energy_eV_per_atom": -0.711, "structure_is_from": "the Materials Project"}], "energy_above_that_mixture_meV_per_atom": 116}, "measured": ["Measured at 173 K: a = 21.816 Å, b = 6.786 Å, c = 13.297 Å and β = 106.05° (Lu et al., Crystal Growth & Design, 2010; COD 4501645). The relaxed volume is 2.8% smaller. In the measured cell, the relaxed fractional coordinates put every atom within 0.23 Å of its measured place.", "Measured: volume 11.82 Å³/atom (173 K, diffraction)."], "structure": {"cell": {"a": 21.201, "b": 6.784, "c": 13.192, "beta": 104.23}, "sites": [["Nd", "8f", 0.1496, 0.0675, 0.1174], ["C", "8f", 0.0032, 0.0721, 0.9556], ["C", "8f", 0.0895, 0.471, 0.2631], ["C", "8f", 0.1323, 0.3854, 0.4265], ["C", "8f", 0.1383, 0.2331, 0.3593], ["C", "8f", 0.1571, 0.422, 0.54], ["C", "8f", 0.1697, 0.0375, 0.3775], ["O", "8f", 0.0469, 0.1087, 0.6143], ["O", "8f", 0.0592, 0.1409, 0.9626], ["O", "8f", 0.159, 0.4019, 0.0694], ["O", "8f", 0.1714, 0.0584, 0.7953], ["O", "8f", 0.1753, 0.2798, 0.6018], ["O", "8f", 0.1928, 0.0277, 0.9674], ["O", "8f", 0.2355, 0.3921, 0.8039], ["N", "8f", 0.1009, 0.4673, 0.8627], ["N", "8f", 0.1117, 0.29, 0.2578], ["H", "8f", 0.0663, 0.4366, 0.6979], ["H", "8f", 0.0871, 0.3353, 0.889], ["H", "8f", 0.2137, 0.2728, 0.8216], ["H", "8f", 0.2183, 0.3963, 0.728]], "relaxed_in": "r²SCAN+rVV10", "before_relaxation": {"source": "a measured one from the Crystallography Open Database", "space_group": "C2/c", "cell": {"a": 21.816, "b": 6.786, "c": 13.297, "beta": 106.05}, "sites": [["Nd", "8f", 0.147, 0.0775, 0.116], ["C", "8f", 0.0012, 0.0771, 0.9574], ["C", "8f", 0.0893, 0.473, 0.2617], ["C", "8f", 0.1307, 0.3813, 0.4254], ["C", "8f", 0.1361, 0.2322, 0.3577], ["C", "8f", 0.1552, 0.4127, 0.54], ["C", "8f", 0.1664, 0.0336, 0.3743], ["O", "8f", 0.0487, 0.1062, 0.6126], ["O", "8f", 0.0549, 0.1536, 0.9657], ["O", "8f", 0.1585, 0.4132, 0.0727], ["O", "8f", 0.1724, 0.0507, 0.7935], ["O", "8f", 0.1721, 0.2666, 0.5995], ["O", "8f", 0.1837, 0.0432, 0.9633], ["O", "8f", 0.2389, 0.3884, 0.8078], ["N", "8f", 0.0998, 0.4695, 0.8619], ["N", "8f", 0.1109, 0.2938, 0.2559], ["H", "8f", 0.0689, 0.4484, 0.7028], ["H", "8f", 0.0886, 0.3554, 0.8831], ["H", "8f", 0.219, 0.289, 0.824], ["H", "8f", 0.223, 0.414, 0.7426]]}}, "notes_on_the_results": {"notes": ["DFT reaches this structure both by itself and after a learned potential has taken the relaxation's first steps. No distortion of lower symmetry was looked for, except any that an order of spins or orbitals brings, so the crystal may be unstable against one.", "The strongest bonds, judged by their lengths, form layers, and the shortest contact between those is O–H at 1.70 Å. Between atoms other than H it is O–O at 2.63 Å.", "The formation energy is relative to double hcp Nd, graphite, O₂ molecules, N₂ molecules and H₂ molecules.", "The relaxed crystal is itself among the listed phases, and the Materials Project or the COD lists a sample in its space group.", "No moments survive from a start with parallel spins.", "The band gap is direct, at the zone-boundary point k = (1, 0, 0). Here k is in the reciprocal axes of the conventional cell."]}, "run_times": {"relaxation_and_ground_state": ["The learned potential PET-OMat, first guess at the structure, which DFT may not use (80 atoms): 31 s on 4 vCPUs (AMD EPYC).", "Our DFT code, r²SCAN+rVV10 single point, 2 runs (80 atoms, 12 k-points, spin-polarised): 23 to 25 s each on 16 vCPUs (AMD EPYC).", "Our DFT code, r²SCAN+rVV10 relaxation, 4 runs (80 atoms): from 14 s (12 k-points, 2 steps) to 44 s (12 k-points, 12 steps) on 16 vCPUs, summing to 2.1 min.", "Our DFT code, r²SCAN+rVV10 single point with band energies, 2 runs (80 atoms, 12 k-points): 23 s (bands at 5 k-points) and 38 s (bands at 50 k-points) on 16 vCPUs (AMD EPYC).", "Together these used 66 vCPU-minutes."]}}